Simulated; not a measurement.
{"formula": "In2Si2O7", "space_group": "C2/m", "property": "point defect", "of": {"defect": "N on O's site", "site": ["O", "8j", 0.2348, 0.1557, 0.2186]}, "method": {"name": "HSE06 supercell at one k-point, with the atoms held where r²SCAN left them after a search in PBEsol, and corrected for its size", "program": "VASP 6.6.1, with our DFT code for the band gap and the permittivities, and pydefect 0.10.1 for the correction", "known_error": "Only two deep acceptors' levels were checked, which were 0.06 and 0.13 eV deeper than measured."}, "notes": ["The remaining notes are on the crystal's structure and ground state.", "The gap in r²SCAN is typically 20 to 30% too narrow, by our tests."], "caution": "Some of these results are doubtful; see the notes after them.", "values": {"host_band_gap_eV": 4.71, "stable_charges": null, "transition_levels": [{"charges": "+3/+2", "above_valence_band_eV": 1.11, "below_conduction_band_eV": 3.61}, {"charges": "+2/0", "above_valence_band_eV": null, "below_conduction_band_eV": null}, {"charges": "0/-1", "above_valence_band_eV": 2.86, "below_conduction_band_eV": 1.85}]}, "structure": {"cell": {"a": 6.65, "b": 8.634, "c": 4.711, "beta": 102.82}, "sites": [["In", "4g", 0, 0.3078, 0], ["Si", "4i", 0.2201, 0, 0.4101], ["O", "2c", 0, 0, 0.5], ["O", "4i", 0.3897, 0, 0.7171], ["O", "8j", 0.2348, 0.1557, 0.2186]], "relaxed_in": "r²SCAN", "starting_structure": "a measured one from the Crystallography Open Database"}, "ground_state": {"method": "r²SCAN", "program": "our DFT code", "energy_above_hull_meV_per_atom": 0, "magnetic_order": "none"}, "notes_on_the_results": {"notes": ["Charges from +3 to −1 were calculated, in a supercell of 88 atoms whose images lie 10.3 Å apart. There, at one mean-value k-point, away from Γ, VASP relaxed 16 defect structures with PBEsol, and then, with r²SCAN, the best at each charge that the defect held. A relaxation stops, often at its first step in the second functional, once it is predicted to gain under 4 meV more in the first or 8 meV in the second, and that gain is counted. One that runs out of steps may have up to 50 meV left. The size correction (after Kumagai and Oba) uses a static permittivity of 7.6 to 10.3 by axis. Of three sites it is on the one that is lowest at a charge of −1, by 0.13 and 0.40 eV in PBEsol. Its other charges were started only there, and on another site its levels may differ.", "VASP then ran HSE06 on five of the defect's structures and on the perfect cell, with the atoms held. Those are the states that were stable in r²SCAN or might become so, and the hybrid hasn't tested any other charge. The valence-band top is the perfect cell's highest level, moved by r²SCAN's step from its k-point to the true top, and the gap of 4.7 eV is HSE06's by our DFT code.", "At a charge of +1 it was run only without spin, between two states that have spin. So a lower state there may have been missed, and the level that skips it isn't settled.", "As the Fermi level rises through the gap, the defect's charge seems to go from +3 to +2, then 0, then −1. (+3/+2) lies 1.11 eV above the valence-band top and 3.61 eV below the conduction-band bottom. (+2/0) isn't settled, and came out 1.32 eV above the valence-band top and 3.39 eV below the conduction-band bottom. It takes more than one electron at once, but there the charge +1 lies 0.00 eV higher, so near that a negative U isn't shown. (0/−1) lies 2.86 eV above the valence-band top and 1.85 eV below the conduction-band bottom.", "Counting from the valence-band top, the study from r²SCAN's energies, in the same gap, has (+3/+2) at 0.94 eV; (+2/0) at 1.25 eV; (0/−1) at 2.91 eV.", "At a charge of −1, it has 1 Si at 1.66 Å and 2 In at 2.05 to 2.12 Å, where O had 1 Si at 1.63 Å and 2 In at 2.12 to 2.25 Å. At a charge of 0, with one unpaired electron and 83% of the atoms' spin on one N, it has 1 Si at 1.73 Å and 2 In at 2.14 to 2.25 Å, where O had 1 Si at 1.63 Å and 2 In at 2.12 to 2.25 Å. At a charge of +2, with one unpaired electron and 68% of the atoms' spin on one N, it has 1 O at 1.39 Å and 1 In at 2.29 Å, where O had 1 Si at 1.63 Å and 2 In at 2.12 to 2.25 Å (of which 1 In is now 3.11 Å away and 1 Si is now 1.84 Å away), and lies 0.9 Å off the site, and one O atom has moved 0.9 Å towards the defect's site. At a charge of +3, it has 1 O at 1.22 Å and 1 In at 2.28 Å, where O had 1 Si at 1.63 Å and 2 In at 2.12 to 2.25 Å (of which 1 In is now 3.49 Å away and 1 Si is now 1.86 Å away), and lies 0.8 Å off the site, and 2 Si atoms have moved 0.8 to 0.9 Å off their sites.", "At a charge of +3, HSE06 leaves a force of 0.9 eV/Å, net of any in the perfect cell, on an atom, so that state might gain up to some tenths of an eV by relaxing.", "No charge more positive than +3 was calculated, though it may reach one, so a level may be missing. Only the nearest neighbours are listed, so longer bonds may be left out.", "In the study in r²SCAN, the last hole at a charge of +3 is bound hardly more deeply, if at all, than one that traps itself in the perfect crystal, which gains 0.91 eV with its self-interaction avoided. So it may belong or pass to the host, and that charge may not be stable. HSE06 often makes so wide a gap too narrow, by a few tenths of an eV or, in the widest, by over 2 eV, so levels may lie further from one edge or both than is given, and one just inside the true gap may be missed."]}, "run_times": {"this_property": ["Our DFT code, r²SCAN single point (11 atoms, 80 k-points): 7 s on 4 vCPUs (AMD EPYC).", "Our DFT code, HSE06 single point with band energies (11 atoms, 48 k-points, bands at 3 k-points): 27 s on 16 vCPUs (AMD EPYC).", "Our DFT code, r²SCAN single point with band energies (11 atoms, 144 k-points, bands at 4 k-points): 11 s on 4 vCPUs (AMD EPYC).", "Our DFT code, r²SCAN DFPT Γ-point phonons, permittivity and Born charges with their ground state (11 atoms, 80 k-points, further k-points of its own for the field's response): 21 s on 16 vCPUs (AMD EPYC).", "pydefect, finite-size charge corrections, 21 runs: 2 to 3 s each on 4 vCPUs (AMD EPYC), summing to 47 s.", "Its runs, timed or not, include those on the perfect crystal, and the semilocal search for the defect's structures."]}}